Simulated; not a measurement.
{"fragment": "Rh(acac)(CO)2", "formula": "RhC7H7O4", "covered_by": "H*, 20 in the cell, or 11.2 a nm²", "abbreviations": {"acac": "acetylacetonate, C5H7O2"}, "face": "Rh(211)", "about": "Part of a network of reactions for the thermal atomic layer deposition of Rh on itself. The slab was cut from the crystal at rev-vdW-DF2's lattice (a = 3.811 Å), and is 8.4 Å thick, with its lowest 50% of atoms held. It has (111) terraces three atoms wide, between (100) steps. In rev-vdW-DF2's tests of this slab with Cl, CO and an adatom, a finer k-mesh than the energies' moved an energy of adsorption by up to 0.02 eV (1.3%), a wider cell (where the site was the same) by 0.006 eV (0.4%), and more held layers by 0.03 eV (1.7%), where the percentages are of those energies' mean size. The clean slab has no moment in rev-vdW-DF2, but r²SCAN+rVV10 has a magnetic state that is 2 meV an atom lower, which isn't used.", "method": "Plane-wave PAW DFT in our DFT code. rev-vdW-DF2 made the structures and vibrations, from starts that learned potentials proposed, and r²SCAN+rVV10, optB88-vdW and RPBE are single points on those structures. optB88-vdW is close kin to rev-vdW-DF2, so their agreement shows little. RPBE has no dispersion, so it binds large fragments too weakly, to the slab and to each other. A star marks what is adsorbed. Energies are electronic, with no zero-point energy unless they say so. PET-MAD ran with D3 dispersion. The slab is Rh120, with its lowest 60 atoms held, in a cell of 1.78 nm² by 25 Å, with a dipole correction. Its k-mesh is 2×2 shifted for structures and 2×2 shifted for energies, which are extrapolated from a Gaussian smearing of 0.2 eV. Each energy had a search for lower electronic states. rev-vdW-DF2's also tested for a magnet, and the other methods have spin only where it found one. In a bond or a structure the slab's atoms are marked (s) and the layer's (l), and z is from the slab's highest atom under the layer alone. Atoms count as bonded within 1.22 times the sum of their covalent radii plus 0.1 Å, and hollows of different stacking aren't told apart. Wavenumbers are with the slab held still, so by the reduced mass the stretch of a bond to one of its atoms is too low, by up to about half where that atom is much the lighter. The layer is held still too, so the stretch of a heavy atom's bond to one of its light atoms can be several times too low. The layer's copies are spectators, and whatever the equation names is added to them. Every structure has that same count, which stay whole on the slab but are arranged anew, and its energy is taken against the layer alone, as its own search arranged it, which needn't be the lowest way. What is added can squeeze the spectators into the rest of a small cell, which can cost more than on a wide face at this coverage. Only a metal atom that is added, bare or in a complex, may bond to spectators, and not if one of its ligands is their like. Any other bond to one counts as another species, and so as another step. Whether such a layer would form, or last at a process's temperature, isn't tested here.", "the_layer_alone_in_rev-vdW-DF2": {"copies_by_their_bonds": {"H to 2 Rh": 10, "H to 3 Rh": 10}}, "known_errors": ["Against 9 binding energies of H, O and small molecules on Ru, Rh and Ir, derived from measurements, the mean absolute error was 0.33 eV (29% of the mean size) in rev-vdW-DF2, 0.49 (43%) in r²SCAN+rVV10, 0.33 (29%) in optB88-vdW and 0.29 (25%) in RPBE. In rev-vdW-DF2, all of them were too strong. RPBE's error is mostly that of NH₃ and two alkanes, which it binds too weakly or not at all. In rev-vdW-DF2, 7 differences between them of over 0.2 eV (0.61 on average) were 25% off, and 100% had the right sign. So rev-vdW-DF2 missed our pass mark (0.2 eV and 25%, with differences under 50% off and 85% right in sign). Trends between faces are barely tested. No measured case had a halogen, a precursor or a large ligand, or was on Mo or a compound.", "In all 26 whole reactions that were checked against tabulated enthalpies (of metal halides, carbonyls and RuO₄), all four methods put the way from the gaseous precursor to the film too far uphill, by a mean 1.6 to 1.9 eV a molecule (47% to 57% of the mean size). Their spread doesn't show this error, and how it's shared among the steps is unknown.", "That check is of clean faces. Among spectators only two values were checked, water's binding among O on Ru and CO's barrier to burning among O on Rh (with 0.44 of a layer, against the measured 0.5), and the mean absolute error was 0.18 eV (20% of the mean size) in rev-vdW-DF2, 0.33 (37%) in r²SCAN+rVV10, 0.18 (21%) in optB88-vdW and 0.27 (30%) in RPBE. These are too few for a pass.", "A lower arrangement may exist. A fragment that is no step's reactant has seldom had such a start.", "Of 161 random states and tops on covered faces, a search twice as long from another seed found one lower by over 0.1 eV for 29 (18%), by 1.12 eV at most, and only a higher one for 25. It found one for 1 of the 2 that had none.", "In 14 random cases with no spin in the narrower cells, VASP's r²SCAN+rVV10 gave the saddles' heights over their two ends within 0.008 eV of this program's on average (1.0% of their mean size), and 0.04 eV at worst."], "search": "The learned potential PET-MAD relaxed 56 starts, and then 32 changes to the lowest. The starts brought the free molecule down onto the layer or into a hole in it, or took its poses from the clean face, so a lower form may lie behind a barrier. Another learned potential relaxed the lowest again. DFT relaxed 4 of the proposed structures.", "reaction": "Rh(acac)(CO)2(g) → Rh(acac)(CO)2*", "its_energy_eV": {"covered": {"rev-vdW-DF2": -3.01, "r²SCAN+rVV10": -3.75, "optB88-vdW": -2.86, "RPBE": -0.34, "range": "3.41 eV, 137% of their mean size (0.89 eV without RPBE)", "signs": "agree"}, "clean": {"rev-vdW-DF2": -4.12, "r²SCAN+rVV10": -4.77, "optB88-vdW": -4.07, "RPBE": -1.68}}, "rise_from_the_clean_face_eV": {"rev-vdW-DF2": 1.11, "r²SCAN+rVV10": 1.02, "optB88-vdW": 1.22, "RPBE": 1.34, "range": "0.32 eV, 27% of their mean size (0.20 eV without RPBE)", "signs": "agree"}, "entrance": "PET-MAD pressed the molecule through the layer onto the slab and lifted it off in several ways, and DFT relaxed only the highest point of the lowest one or two, with the height of its centre held and springs that keep its bonds from stretching far, which can raise it. A point whose layer then moved by over 0.8 Å is passed over, so the easiest way in may be lower. It lay 3.1 Å from the slab, and at -0.66 eV against the free molecule in rev-vdW-DF2. So no clear barrier over the gas was seen, but the potential may hide one further in.", "in_rev-vdW-DF2": {"bonded": "Rh to 5 Rh; C to 1 Rh (×4); O to 1 Rh", "bonded_on_the_clean_face": "Rh to 5 Rh; C to 1 Rh (×4); O to 1 Rh", "bonds_to_the_slab_Å": {"Rh1–Rh(s)": [2.7, 2.72, 2.73, 2.73, 2.77], "C8–Rh(s)": [2.21], "C10–Rh(s)": [2.48], "O15–Rh(s)": [2.01], "C16–Rh(s)": [1.98], "C18–Rh(s)": [1.97]}, "own_bonds_Å": {"C2–C6": 1.5, "Rh1–O7": 2.15, "C6–O7": 1.26, "C6–C8": 1.45, "C8–C10": 1.44, "C10–C11": 1.51, "C10–O15": 1.31, "Rh1–C16": 2.01, "C16–O17": 1.18, "Rh1–C18": 2.03, "C18–O19": 1.18}, "bader_charge_e": -0.51, "bader_charges_e": {"Rh1": 0.39, "C2": 0.0, "C6": 0.83, "O7": -1.09, "C8": -0.11, "C10": 0.67, "C11": 0.02, "O15": -1.01, "C16": 0.84, "O17": -1.07, "C18": 0.84, "O19": -1.08}, "work_function_eV": {"the_layer_alone": 5.7, "with_it": 5.29}, "wavenumbers_cm-1": "45 50 66 71 79 99 107 111 124 132 163 179 189 194 208 250 293 324 328 355 358 374 377 394 402 405 485 518 581 610 853 884 896 970 985 992 997 1165 1189 1317 1331 1345 1396 1408 1412 1422 1429 1481 1802 1820 2933 2941 2997 3006 3044 3048 3075", "to_the_nearest_spectators_Å": ["H13–H(l) 2.37", "C8–H(l) 2.67", "H13–H(l) 2.87"], "structure_Å": "Rh1 0.00 0.00 0.90; C2 2.26 -2.09 2.78; H3 3.10 -2.77 2.96; H4 1.58 -2.54 2.03; H5 1.67 -1.96 3.70; C6 2.70 -0.73 2.31; O7 1.84 0.15 2.01; C8 4.13 -0.46 2.25; H9 4.75 -1.24 2.70; C10 4.77 0.83 2.16; C11 6.21 0.95 2.60; H12 6.21 1.26 3.66; H13 6.73 1.72 2.03; H14 6.76 0.00 2.52; O15 4.12 1.95 1.98; C16 -1.26 1.41 1.58; O17 -1.22 2.16 2.49; C18 -1.02 -1.50 1.82; O19 -1.04 -1.92 2.92; Rh(s) -0.29 1.26 -1.51; Rh(s) 0.27 -1.38 -1.49; Rh(s) 2.12 0.38 -0.78; Rh(s) -2.40 0.89 0.05; Rh(s) -1.85 -1.81 0.06; Rh(s) 4.56 -0.52 0.09; Rh(s) 3.97 2.11 -0.01; H(l) 6.85 1.33 -0.31; H(l) 5.81 -1.65 0.56; H(l) 8.72 3.08 0.47"}, "doubts": ["Some of these results are doubtful; see the notes after them."], "notes_on_the_results": {"doubts": ["In rev-vdW-DF2 1 of 4 starts of Rh(acac)(CO)2* on the clean face didn't stay as they were. The lowest of those became Rh(CO)2* + acac*, 0.12 eV above the given state, which may be short-lived."]}, "run_times": ["a search for a fragment's layers with the learned potential PET-MAD (162 atoms): 3,652 s on 16 vCPUs (AMD EPYC).", "anneals by molecular dynamics, and relaxations with a learned potential, and not DFT (140 atoms): 106 s on one shared H100.", "relaxations with a learned potential, and not DFT, 2 runs (140 to 159 atoms): 1 to 2 s each on one shared H100.", "rev-vdW-DF2 relaxation of a slab in our DFT code, 8 runs (140 to 159 atoms): 114 to 1,247 s each on 16 vCPUs (AMD EPYC, Intel Xeon).", "rev-vdW-DF2 single point on a slab in our DFT code, with a search for lower electronic states, 7 runs (140 to 159 atoms): 67 to 1,601 s each on 16 vCPUs (AMD EPYC, Intel Xeon).", "a search for a fragment's poses with the learned potential PET-MAD (139 atoms): 3,002 s on 16 vCPUs (Intel Xeon).", "a search for a fragment's poses among spectators with the learned potential PET-MAD (159 atoms): 2,738 s on 16 vCPUs (Intel Xeon).", "r²SCAN+rVV10 single point on a slab in our DFT code, with a search for lower electronic states, 4 runs (140 to 159 atoms): 224 to 851 s each on 16 vCPUs (AMD EPYC, Intel Xeon).", "optB88-vdW single point on a slab in our DFT code, with a search for lower electronic states, 4 runs (140 to 159 atoms): 86 to 182 s each on 16 vCPUs (AMD EPYC, Intel Xeon).", "RPBE single point on a slab in our DFT code, with a search for lower electronic states, 4 runs (140 to 159 atoms): 63 to 112 s each on 16 vCPUs (AMD EPYC, Intel Xeon).", "rev-vdW-DF2 force constants of an adsorbate by finite differences in our DFT code, 4 runs (159 atoms): 1,121 to 2,473 s each on 16 vCPUs (AMD EPYC, Intel Xeon).", "rev-vdW-DF2 relaxation with a molecule's height held in our DFT code, with the learned potential PET-MAD choosing the steps (159 atoms): 1,690 s on 16 vCPUs (Intel Xeon)."]}